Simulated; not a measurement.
{"formula": "LiInP2O7", "space_group": "P2_1", "property": "electronic permittivity and Born charges", "method": {"name": "HSE06 perturbation theory, with the ions held, on the structure from r²SCAN", "program": "dft", "known_error": "In our tests of HSE06 on 19 crystals without moments, the electronic permittivity was typically 2% from the measured one, and at worst 35% too low."}, "notes": ["The indices and the reflectance, at normal incidence, hold well below the gap and above the vibrations, and the polarisability is by Clausius and Mossotti's relation. A single permittivity is a mean over directions, and the single index and the reflectance follow from the mean electronic permittivity. The principal indices are listed lowest first, and the birefringence is their spread.", "Tensors have x along a and y in the plane of a and b, and a Born tensor is that of the atom at its site's listed position, with a row for each direction of the field. An element's sites are numbered in the structure's order.", "The structure's stability wasn't tested in HSE06.", "The remaining notes are on the crystal's structure and ground state.", "The gap in r²SCAN is typically 20 to 30% too narrow, by our tests."], "values": {"electronic_permittivity": 2.53, "refractive_index": 1.59, "principal_refractive_indices": [1.584, 1.592, 1.6], "birefringence": 0.016, "reflectance_below_the_gap": 0.052, "electronic_polarisability_Å3_per_formula_unit": 11.2, "electronic_permittivity_tensor": [[2.56, 0, -0.01], [0, 2.53, 0], [-0.01, 0, 2.51]], "born_charges_e": [{"site": "Li", "mean": 1.12, "tensor": [[1.06, 0.02, -0.01], [-0.07, 1.13, 0.11], [-0.04, 0.11, 1.17]]}, {"site": "In", "mean": 3.46, "tensor": [[3.63, -0.25, -0.13], [0.39, 3.6, 0.13], [-0.13, -0.11, 3.15]]}, {"site": "P1", "mean": 3.61, "tensor": [[3.64, -0.14, -0.1], [0.38, 3.31, -0.59], [0.09, -0.1, 3.9]]}, {"site": "P2", "mean": 3.58, "tensor": [[3.7, -0.13, 0.08], [0.25, 3.48, -0.6], [-0.07, -0.54, 3.56]]}, {"site": "O1", "mean": -1.63, "tensor": [[-2.38, 0.48, 0.49], [0.56, -1.31, -0.32], [0.37, -0.21, -1.2]]}, {"site": "O2", "mean": -1.76, "tensor": [[-1.12, -0.12, 0.23], [-0.25, -1.73, 0.87], [0.31, 0.89, -2.44]]}, {"site": "O3", "mean": -1.69, "tensor": [[-1.79, 0.63, -0.34], [0.61, -1.93, 0.25], [-0.43, 0.38, -1.34]]}, {"site": "O4", "mean": -1.66, "tensor": [[-1.57, -0.58, -0.02], [-0.65, -2.11, 0.25], [0.03, 0.35, -1.31]]}, {"site": "O5", "mean": -1.6, "tensor": [[-1.76, 0.64, -0.23], [0.58, -1.73, 0.22], [-0.27, 0.18, -1.3]]}, {"site": "O6", "mean": -1.7, "tensor": [[-2.18, 0.13, 0.69], [0.31, -1.41, -0.37], [0.79, -0.26, -1.5]]}, {"site": "O7", "mean": -1.74, "tensor": [[-1.22, -0.24, -0.66], [-0.26, -1.29, -0.59], [-0.65, -0.57, -2.7]]}]}, "structure": {"cell": {"a": 4.915, "b": 8.461, "c": 7.098, "beta": 109.65}, "sites": [["Li", "2a", 0.1883, 0, 0.1676], ["In", "2a", 0.2165, 0.3579, 0.2326], ["P", "2a", 0.2012, 0.0706, 0.5776], ["P", "2a", 0.4039, 0.6771, 0.0314], ["O", "2a", 0.0682, 0.5444, 0.3697], ["O", "2a", 0.1377, 0.1524, 0.3766], ["O", "2a", 0.2101, 0.8226, 0.9934], ["O", "2a", 0.2336, 0.5234, 0.0047], ["O", "2a", 0.3658, 0.9183, 0.5802], ["O", "2a", 0.3915, 0.1751, 0.0885], ["O", "2a", 0.4051, 0.1939, 0.7365]], "relaxed_in": "r²SCAN", "starting_structure": "a calculated one from the Materials Project"}, "ground_state": {"method": "r²SCAN", "program": "dft", "energy_above_hull_meV_per_atom": 0, "magnetic_order": "none"}, "run_times": {"this_property": ["HSE06 single point (22 atoms, 12 k-points): 16 s on 16 vCPUs (AMD EPYC).", "HSE06 DFPT permittivity and Born charges with their ground state (22 atoms, 12 k-points, further k-points of its own for the field's response): 66 s on 16 vCPUs (AMD EPYC).", "Together these used 22 vCPU-minutes."]}}